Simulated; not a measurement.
{"formula": "HfCoAs", "space_group": "F-43m", "property": "phonon spectrum", "method": {"name": "harmonic phonons by finite displacements in r²SCAN", "program": "The DFT code for the forces and phonopy 4.13 for the interpolation, with our own scripts for the force constants and sums", "known_error": "In our tests of r²SCAN on insulators without moments, the highest optical frequency at Γ, without any longitudinal shift, was typically 1.3% from the measured one (91 crystals) and the entropy at 298 K 1.2% (62), with nine in ten within about 6 and 4%, but one soft polar mode was 30% too low."}, "notes": ["The force constants are from frozen waves at 8 distinct wavevectors, on a superlattice that is at least 16 Å across.", "The LO–TO splitting is from Born charges and ε∞ found by perturbation theory with r²SCAN.", "The optical frequencies at Γ are without the shift of the longitudinal modes.", "The sums over the modes are given whether or not the crystal survives to each temperature, and leave out anharmonicity and thermal expansion.", "An instability between the calculated wavevectors could be missed, as could a weak one to a uniform strain.", "The Debye temperature is that of a Debye spectrum with the same mean frequency, and can lie far from the usual one, which rests on the sound waves.", "The dispersion's lines are in the reciprocal axes of the conventional cell, and run from Γ up to the wave that doubles the primitive cell. A point with * is interpolated, which is least sure for the lowest branches, and can make a real mode imaginary. At ζ = 0 the longitudinal modes have their shift for that direction.", "The values leave out spin–orbit coupling.", "The remaining notes are on the crystal's structure and ground state.", "The gap in r²SCAN is typically 20 to 30% too narrow, by our tests."], "values": {"has_imaginary_modes": false, "highest_frequency_cm-1": 300, "optical_frequencies_at_gamma_cm-1": [203, 203, 203, 248, 248, 248], "highest_longitudinal_frequency_at_gamma_cm-1": 300, "frequencies_at_zone_boundary_cm-1": {"L": [112, 112, 166, 188, 188, 219, 241, 241, 266], "X": [114, 115, 115, 203, 203, 233, 233, 239, 279]}, "dispersion_cm-1": {"(ζ, 0, 0)": {"ζ = 0": [0, 0, 0, 203, 203, 203, 248, 248, 300], "ζ = 1/4*": [40, 40, 74, 197, 204, 204, 246, 246, 300], "ζ = 1/2": [77, 77, 126, 190, 208, 208, 240, 240, 298], "ζ = 3/4*": [104, 104, 124, 207, 207, 217, 234, 234, 289], "ζ = 1": [114, 115, 115, 203, 203, 233, 233, 239, 279]}, "(ζ, ζ, 0)": {"ζ = 0": [0, 0, 0, 203, 203, 203, 248, 248, 300], "ζ = 1/4*": [58, 60, 100, 198, 199, 207, 245, 247, 295], "ζ = 1/2": [102, 108, 150, 187, 204, 216, 240, 241, 274], "ζ = 3/4*": [113, 120, 133, 193, 216, 226, 235, 240, 265], "ζ = 1": [114, 115, 115, 203, 203, 233, 233, 239, 279]}, "(ζ, ζ, ζ)": {"ζ = 0": [0, 0, 0, 203, 203, 203, 248, 248, 300], "ζ = 1/8*": [36, 36, 64, 202, 202, 203, 247, 247, 298], "ζ = 1/4": [71, 71, 119, 199, 199, 204, 245, 245, 291], "ζ = 3/8*": [100, 100, 155, 193, 193, 210, 242, 242, 277], "ζ = 1/2": [112, 112, 166, 188, 188, 219, 241, 241, 266]}}, "density_of_states": {"bin_width_cm-1": 20, "percent_of_modes": [0, 0, 1, 2, 4, 16, 5, 5, 0, 11, 19, 15, 11, 7, 4]}, "mean_frequency_cm-1": 190, "mean_frequency_by_element_cm-1": {"Hf": 140, "Co": 232, "As": 198}, "debye_temperature_of_the_mean_frequency_K": 365, "widest_gap_cm-1": 20, "branch_groups": [{"branches": 3, "range_cm-1": [0, 166], "kinetic_energy_percent": {"Hf": 76, "As": 14}}, {"branches": 5, "range_cm-1": [186, 248], "kinetic_energy_percent": {"As": 50, "Co": 37, "Hf": 13}}, {"branches": 1, "range_cm-1": [259, 300], "kinetic_energy_percent": {"Co": 87}}], "zero_point_energy_meV_per_atom": 35.3, "vibrational_free_energy_meV_per_atom": {"50 K": 35, "100 K": 33, "200 K": 17, "298 K": -9, "600 K": -131, "1000 K": -351}, "vibrational_entropy_J_per_K_mol_atoms": {"50 K": 1.9, "100 K": 8.3, "200 K": 20.8, "298 K": 29.7, "600 K": 46.4, "1000 K": 59.0}, "isochoric_heat_capacity_J_per_K_mol_atoms": {"50 K": 4.9, "100 K": 14.0, "200 K": 21.2, "298 K": 23.1, "600 K": 24.5, "1000 K": 24.8}, "isochoric_specific_heat_at_298_K_J_per_g_K": 0.222, "mean_on_site_force_constant_N_per_m": {"Hf": 235, "Co": 196, "As": 180}, "rms_displacement_along_one_axis_at_298_K_Å": {"Hf": 0.057, "Co": 0.061, "As": 0.061}, "rms_displacement_along_one_axis_at_0_K_Å": {"Hf": 0.028, "Co": 0.037, "As": 0.035}}, "structure": {"cell": {"a": 5.769}, "sites": [["Hf", "4a", 0, 0, 0], ["Co", "4c", 0.25, 0.25, 0.25], ["As", "4b", 0.5, 0.5, 0.5]], "relaxed_in": "r²SCAN", "starting_structure": "a calculated one from the Alexandria database"}, "ground_state": {"method": "r²SCAN", "program": "dft", "energy_above_hull_meV_per_atom": 0, "magnetic_order": "none"}, "notes_on_the_results": {"notes": ["The zone's boundary is listed only where a wave doubles the cell. The softest mode there has 79% of its kinetic energy on Hf and 18% on Co, and moves the atoms mostly across the wavevector. Hf moves furthest."]}, "run_times": {"this_property": ["r²SCAN single point, 24 runs: from 8 s (3 atoms, 8×8×8 k-mesh) to 74 s (12 atoms, 128 k-points) on 4 vCPUs (AMD EPYC), summing to 21 min.", "r²SCAN DFPT permittivity and Born charges with their ground state (3 atoms, 7×7×7 k-mesh, further k-points of its own for the field's response): 12 s on 4 vCPUs (AMD EPYC).", "phonopy, phonon spectrum and thermal properties from given force constants (3 atoms): 2 s on 4 vCPUs (AMD EPYC).", "phonopy, phonon density of states from given force constants (3 atoms): 2 s on 4 vCPUs (AMD EPYC).", "phonopy, phonon dispersion from given force constants (3 atoms): 2 s on 4 vCPUs (AMD EPYC).", "Together these used 84 vCPU-minutes."]}}